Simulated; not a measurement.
{"material": "amorphous Zn₁₆Te₈₄ oxide", "family": "optical oxide films and glasses", "design": {"base": "Te", "second": "Zn", "second_percent": 16, "third": null, "third_percent": 0, "fourth": null, "fourth_percent": 0}, "nominal_atomic_percent": {"O": 64.79, "Te": 29.58, "Zn": 5.63}, "method": "One cell of this glass, which learned potentials quenched from the melt and DFT then relaxed. One cell's values scatter about the glass's. Springs kept the hot anions from pairing. So fast a quench leaves more disorder than a real glass has, and the composition may really crystallise or unmix. VASP then calculated the cells in r²SCAN+rVV10 at one k-point, without spin. A cell counts as relaxed if no force is over 0.15 eV/Å. A learned potential proposes how the ions follow a strain or a field, and directions in which it slides are pinned. That can leave one cell's modulus a fifth too high. The moduli are Voigt's averages, an upper bound. Neighbours are counted within 1.32 times the cation's usual distance to its three nearest anions, and their means are over the cations. The mean bond length averages each kind of bond's median. The formation energy is from the elements' crystals and molecules, whose runs had their own cutoff and k-meshes, with no correction. The electrons' responses are plain r²SCAN's. The spectrum is of independent electrons on a finer mesh, with the empty bands raised by HSE06's shift. Tauc's line is fitted where α is 30,000 to 200,000 per cm, and no gap is given where it ends well below the cells' lowest transitions. The index is at 633 nm, from ε∞ in a finite field, with that spectrum's dispersion.", "check_against_measurements": {"summary": "Against measurements on dense films and bulk glasses of oxides and oxynitrides, this method's mean error, and its root-mean-square error in a change, were: density 1% low and 5% (45 cases); Young's modulus 18% low and 21% (29 cases); index 1% high and 3% (34 cases); dielectric constant κ 3% low and 37% (76 cases); Tauc gap 13% low and 23% (31 cases, and 1 with no value). Over amorphous materials of all sorts, they were 1% high and 2% for 50 bond lengths, and 1% high and 13% for 53 coordination numbers. No formation energy or thermal conductivity was compared.", "properties": {"density": {"bar": "met", "least_change_taken_as_resolved": "12%"}, "Young's modulus": {"bar": "missed, with an error in a change of 21% (23% among films), against a bar of 11% and 64% for predicting no change", "least_change_taken_as_resolved": "26%"}, "refractive index": {"bar": "missed, with an error in a change of 4.1% among films, against a bar of 3.5% and 19% for predicting no change", "least_change_taken_as_resolved": "7%"}, "dielectric constant κ": {"bar": "missed, with an error in a change of 37% (45% among films), against a bar of 15% and 90% for predicting no change", "least_change_taken_as_resolved": "57%"}, "Tauc gap": {"bar": "missed, with an error in a change of 23%, against a bar of 9% and 39% for predicting no change", "least_change_taken_as_resolved": "26%"}, "mean bond length": {"bar": "missed, with an error in a change of 2.7% among films, against a bar of 2% and 22% for predicting no change", "least_change_taken_as_resolved": "4%"}, "mean coordination number": {"bar": "missed, with an error in a change of 13% (15% among films), against a bar of 10% and 69% for predicting no change", "least_change_taken_as_resolved": "17%"}}}, "atoms_in_the_cell": {"O": 66, "Te": 30, "Zn": 6}, "density_g_per_cm3": 5.433, "youngs_modulus_gpa": 41.003, "mean_coordination": 4.0, "mean_bond_length_angstrom": 1.967, "formation_energy_ev_per_atom": -1.133, "static_dielectric_constant": 18.933, "refractive_index": 2.127, "tauc_gap_ev": 3.675, "bulk_modulus_gpa": 29.054, "shear_modulus_gpa": 16.21, "electronic_dielectric_constant": 4.265, "hse06_gap_between_levels_at_gamma_ev": 3.836, "failures": [], "structure_from_the_learned_potential": {"cubic_cell_side_angstrom": 11.608, "positions_angstrom": {"O": [[9.437, 3.135, 2.594], [11.495, 4.301, 10.559], [5.358, 6.112, 7.128], [1.686, 7.367, 3.851], [7.682, 2.268, 9.529], [6.377, 0.057, 8.487], [10.044, 10.909, 4.618], [7.441, 9.273, 9.177], [3.144, 11.408, 8.841], [8.982, 6.965, 8.696], [3.035, 3.635, 0.761], [0.935, 9.682, 2.004], [4.602, 3.433, 3.666], [0.191, 10.811, 8.078], [2.902, 5.518, 2.381], [8.437, 10.96, 2.132], [2.177, 2.668, 9.892], [4.875, 1.504, 1.469], [3.151, 9.764, 4.644], [5.932, 8.778, 11.41], [6.375, 2.692, 7.1], [2.623, 10.502, 11.457], [6.535, 1.223, 3.728], [1.617, 1.618, 7.289], [7.808, 5.33, 6.764], [7.166, 7.611, 5.273], [1.361, 4.918, 6.147], [7.163, 4.163, 2.338], [10.134, 9.116, 9.767], [10.611, 1.769, 6.574], [7.517, 10.433, 4.798], [4.779, 9.097, 6.97], [6.867, 6.632, 10.045], [8.229, 3.253, 5.125], [1.077, 1.685, 4.536], [11.402, 5.741, 8.324], [10.933, 11.151, 11.364], [0.823, 1.997, 0.217], [1.304, 9.187, 9.575], [0.579, 6.956, 1.324], [9.926, 8.637, 1.355], [3.57, 5.693, 4.99], [7.743, 1.844, 0.888], [9.817, 5.734, 2.089], [10.014, 2.142, 11.095], [3.706, 3.204, 6.255], [10.842, 6.535, 5.811], [2.426, 7.886, 6.863], [10.912, 4.211, 4.44], [10.995, 0.547, 2.534], [3.363, 8.339, 1.731], [0.198, 9.089, 5.307], [6.723, 4.182, 11.387], [4.988, 2.388, 10.333], [9.98, 6.428, 10.935], [9.633, 9.449, 7.049], [3.935, 0.313, 6.215], [2.481, 6.272, 11.288], [9.353, 0.24, 9.065], [6.542, 11.141, 11.261], [5.383, 6.067, 2.864], [2.26, 1.279, 2.102], [4.598, 5.156, 9.999], [5.417, 10.587, 2.687], [7.074, 8.52, 2.686], [4.311, 7.836, 9.6]], "Te": [[9.148, 4.58, 3.792], [9.896, 9.12, 5.216], [6.978, 7.072, 7.142], [11.095, 4.765, 6.428], [8.389, 3.577, 0.839], [10.709, 7.359, 2.451], [3.568, 7.07, 3.452], [3.096, 9.799, 6.547], [9.969, 5.278, 9.47], [6.2, 9.087, 4.204], [8.383, 0.321, 3.73], [5.149, 6.848, 10.96], [0.55, 1.963, 2.668], [6.605, 4.002, 5.824], [5.199, 4.373, 2.076], [1.922, 8.766, 0.581], [0.344, 0.653, 6.108], [4.782, 0.716, 3.192], [11.277, 8.951, 8.272], [1.634, 5.191, 0.861], [2.812, 3.975, 4.808], [3.542, 1.512, 7.576], [5.98, 3.86, 9.644], [7.872, 1.114, 8.045], [1.542, 11.059, 9.834], [5.809, 10.057, 9.832], [9.279, 0.368, 10.993], [0.218, 2.504, 10.038], [2.852, 1.88, 0.127], [8.532, 7.972, 10.325]], "Zn": [[6.763, 9.908, 1.296], [1.122, 7.117, 5.711], [3.945, 7.226, 7.815], [6.13, 1.388, 11.529], [10.703, 10.462, 1.591], [1.482, 9.395, 3.802]]}}, "structure_relaxed_by_dft": {"cubic_cell_side_angstrom": 11.727, "positions_angstrom": {"O": [[9.492, 3.244, 2.562], [11.574, 4.304, 10.618], [5.413, 6.223, 7.162], [1.731, 7.445, 3.909], [7.695, 2.266, 9.678], [6.506, 0.021, 8.628], [10.105, 10.974, 4.628], [7.563, 9.356, 9.294], [3.155, 11.555, 8.921], [9.114, 7.047, 8.766], [3.018, 3.677, 0.784], [1.047, 9.82, 2.038], [4.647, 3.473, 3.682], [0.232, 10.946, 8.238], [2.864, 5.566, 2.416], [8.464, 11.073, 2.153], [2.146, 2.678, 10.049], [4.899, 1.471, 1.499], [3.201, 9.858, 4.732], [6.079, 8.854, 11.514], [6.542, 2.716, 7.141], [2.701, 10.549, 11.563], [6.575, 1.191, 3.749], [1.615, 1.64, 7.334], [7.867, 5.392, 6.79], [7.198, 7.69, 5.319], [1.345, 4.969, 6.111], [7.202, 4.216, 2.301], [10.263, 9.217, 9.842], [10.716, 1.824, 6.674], [7.553, 10.502, 4.805], [4.826, 9.204, 7.028], [6.994, 6.698, 10.148], [8.312, 3.341, 5.106], [0.991, 1.703, 4.599], [11.517, 5.734, 8.353], [11.046, 11.27, 11.509], [0.794, 2.04, 0.253], [1.36, 9.302, 9.683], [0.579, 7.01, 1.398], [10.124, 8.765, 1.429], [3.598, 5.724, 4.995], [7.786, 1.873, 0.907], [9.843, 5.878, 2.069], [10.089, 2.138, 11.257], [3.713, 3.239, 6.299], [11.005, 6.649, 5.881], [2.485, 7.986, 6.926], [10.942, 4.38, 4.412], [11.102, 0.552, 2.565], [3.379, 8.381, 1.73], [0.229, 9.205, 5.338], [6.758, 4.178, 11.469], [4.976, 2.393, 10.501], [10.174, 6.509, 10.972], [9.855, 9.636, 7.112], [3.957, 0.331, 6.308], [2.518, 6.337, 11.443], [9.423, 0.268, 9.28], [6.63, 11.246, 11.389], [5.377, 6.075, 2.837], [2.221, 1.345, 2.161], [4.694, 5.214, 10.121], [5.45, 10.683, 2.708], [7.115, 8.599, 2.72], [4.43, 7.887, 9.709]], "Te": [[9.175, 4.672, 3.759], [10.06, 9.213, 5.295], [7.044, 7.129, 7.167], [11.198, 4.86, 6.415], [8.424, 3.599, 0.812], [10.824, 7.42, 2.494], [3.577, 7.084, 3.45], [3.144, 9.885, 6.62], [10.098, 5.338, 9.531], [6.241, 9.155, 4.232], [8.411, 0.258, 3.766], [5.284, 6.905, 11.046], [0.513, 1.986, 2.721], [6.698, 4.023, 5.871], [5.237, 4.372, 2.086], [1.956, 8.87, 0.601], [0.303, 0.695, 6.186], [4.828, 0.686, 3.209], [11.436, 9.097, 8.38], [1.626, 5.277, 0.867], [2.845, 4.008, 4.843], [3.523, 1.527, 7.641], [5.978, 3.829, 9.765], [7.974, 1.107, 8.222], [1.604, 11.161, 9.958], [5.943, 10.142, 9.966], [9.386, 0.36, 11.206], [0.191, 2.494, 10.193], [2.814, 1.941, 0.152], [8.677, 8.03, 10.387]], "Zn": [[6.82, 9.996, 1.314], [1.183, 7.203, 5.779], [4.017, 7.347, 7.912], [6.159, 1.37, 11.68], [10.935, 10.568, 1.626], [1.549, 9.468, 3.851]]}}, "run_times": ["melt and quench on the learned potential PET-MAD-S 1.6 (with VASP's single points, to correct its pressure), 6 runs (99 to 102 atoms): 4,516 to 4,943 s each on 4 vCPUs (Intel Xeon).", "r²SCAN+rVV10 relaxation in VASP, 6 runs (99 to 102 atoms): 1,052 to 3,994 s each on 16 vCPUs (AMD EPYC, Intel Xeon).", "r²SCAN response to a field in VASP, 4 runs (99 to 102 atoms): 957 to 2,311 s each on 16 vCPUs (AMD EPYC).", "r²SCAN+rVV10 force constants in VASP, 4 runs (99 to 102 atoms): 1,146 to 1,931 s each on 16 vCPUs (AMD EPYC, Intel Xeon).", "r²SCAN+rVV10 elastic constants in VASP, 6 runs (99 to 102 atoms): 1,947 to 3,369 s each on 16 vCPUs (AMD EPYC, Intel Xeon).", "HSE06 levels in VASP, 4 runs (99 to 102 atoms): 275 to 379 s each on 16 vCPUs (AMD EPYC, Intel Xeon).", "r²SCAN optical spectrum in VASP, 4 runs (99 to 102 atoms): 675 to 1,034 s each on 16 vCPUs (AMD EPYC, Intel Xeon)."]}